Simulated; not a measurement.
{"formula": "Y3GaTe6", "space_group": "Cmc2_1", "property": "effective masses", "method": {"name": "r²SCAN+rVV10 without spin–orbit coupling or phonons, as the bare bands' conductivity masses, averaged over each edge's carriers at 300 K", "program": "The DFT code and BoltzTraP2 26.3.1", "known_error": "In our tests against HSE06 with spin–orbit coupling, r²SCAN's mean masses were 8% off for the electrons of 12 semiconductors and 13% off for the holes of nine, which were mostly too light."}, "notes": ["A carrier's mass is the harmonic mean over directions.", "The distance to the next band is the least at one k-point, among the states within 0.1 eV of the edge.", "Spin–orbit coupling on its heavy atoms can change the masses markedly.", "Coordinates of k are in the reciprocal axes of the conventional cell.", "The remaining notes are on the crystal's structure and ground state.", "Without spin–orbit coupling, a narrow gap in r²SCAN+rVV10 of a compound of Sb, Te, Hg or Tl can be too wide as well as too narrow.", "With spin–orbit coupling a gap in r²SCAN+rVV10 is usually too narrow, so it needn't be nearer the real one than the gap without."], "caution": "Some of these results are doubtful; see the notes after them.", "values": {"electron_mass_mₑ": 0.57, "electron_masses_by_direction_mₑ": {"along c": 0.42, "along a": 0.68, "along b": 0.74}, "electron_density_of_states_mass_mₑ": 0.89, "effective_density_of_conduction_states_at_300_K_per_cm3": 2.1e+19, "conduction_bottom_at": "near k = (0, 0, 0.32)", "distance_to_the_next_conduction_band_eV": 0.22, "hole_mass_mₑ": 0.47, "hole_masses_by_direction_mₑ": {"along a": 0.19, "along c": 0.84, "along b": 32}, "hole_density_of_states_mass_mₑ": 1.5, "effective_density_of_valence_states_at_300_K_per_cm3": 4.7e+19, "valence_top_at": "zone-boundary point k = (0, 1, 0)", "distance_to_the_next_valence_band_eV": 0.14}, "structure": {"cell": {"a": 12.056, "b": 14.832, "c": 7.184}, "sites": [["Y", "4a", 0, 0.0938, 0], ["Y", "8b", 0.1809, 0.4034, 0.1126], ["Ga", "4a", 0, 0.295, 0.6459], ["Te", "4a", 0, 0.2789, 0.2848], ["Te", "4a", 0, 0.4597, 0.7949], ["Te", "8b", 0.1641, 0.0395, 0.3036], ["Te", "8b", 0.1696, 0.2305, 0.8319]], "relaxed_in": "r²SCAN+rVV10", "starting_structure": "a calculated one from the Alexandria database"}, "ground_state": {"method": "r²SCAN+rVV10", "program": "dft", "energy_above_hull_meV_per_atom": 48, "magnetic_order": "none"}, "notes_on_the_results": {"notes": ["With spin–orbit coupling the valence top is at Γ, so the holes' masses may differ from these.", "The remaining notes are on the crystal's structure and ground state.", "The ground state's band edges weren't searched for again with spin–orbit coupling, so its gap with that may be too wide."]}, "run_times": {"this_property": ["r²SCAN+rVV10 single point with band energies, 6 runs (20 atoms, 48 k-points): from 21 s (bands at 24 k-points) to 2.8 min (bands at 320 k-points) on 16 vCPUs (AMD EPYC), summing to 11 min.", "BoltzTraP2, band interpolation and Boltzmann transport (20 atoms, 7 bands, 645 irreducible k-points): 11 s on 4 vCPUs (AMD EPYC).", "Together these used 3.0 vCPU-hours."]}}